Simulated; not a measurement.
{"formula": "AlTaS4", "space_group": "P2/m", "property": "Seebeck coefficient against doping and temperature", "of": {"carriers": "holes"}, "method": {"name": "Boltzmann equation at a constant relaxation time, on r²SCAN's bands with spin–orbit coupling and without rVV10", "program": "The DFT code and BoltzTraP2 26.3.1", "known_error": "In our tests on 18 doped crystals with gaps under 1 eV in r²SCAN, it missed 76 measured coefficients by 24 μV/K in the median, and nine in ten by under 100."}, "notes": ["BoltzTraP2 interpolated the bands from 532 k-points that symmetry leaves distinct, and misses further points near the edges by about 1 meV.", "The undoped values hang on the gap, and the coefficient above all on the assumption that electrons and holes have the same relaxation time.", "Each mass is that of one parabolic band with as many holes and the same conductivity or Seebeck coefficient. Those are of the holes alone, and count the undoped crystal's own among them.", "The values without an axis are for grains of all orientations side by side. In so low a symmetry the axes are the conductivity's principal ones, which are found anew at each doping and temperature.", "While one sign of carrier conducts, the coefficient depends on how the relaxation time changes with energy, and not on its length. The second set of values has scattering in proportion to the density of states, which in doped crystals missed measurements by more, nearly always falling short, and sometimes had the wrong sign.", "Doping only moves the Fermi level in the static crystal's bands, which is crude at 10²¹ per cm³. Phonon drag and polarons are left out, and whether the crystal can be so doped or so heated isn't calculated."], "caution": "Some of these results are doubtful; see the notes after them.", "values": {"net_doping_per_cm3": [1e+18, 1e+19, 1e+20, 1e+21], "seebeck_coefficient_microvolt_per_K": {"300 K": [218, 288, 149, 61], "600 K": [-108, 7, 234, 113], "900 K": [-85, -63, 135, 150]}, "seebeck_coefficient_with_scattering_by_density_of_states_microvolt_per_K": {"300 K": [81, 179, 49, 34], "600 K": [-142, -84, 106, 60], "900 K": [-138, -130, -21, 77]}, "seebeck_coefficient_by_axis_microvolt_per_K": {"best conducting": {"300 K": [416, 278, 128, 45], "600 K": [-295, -251, 220, 86], "900 K": [-220, -213, -41, 121]}, "second": {"300 K": [-218, 285, 218, 62], "600 K": [215, 283, 286, 110], "900 K": [167, 192, 248, 193]}, "third": {"300 K": [292, 354, 167, 92], "600 K": [186, 228, 216, 160], "900 K": [238, 233, 261, 145]}}, "conductivity_over_relaxation_time_1e18_per_ohm_m_s": {"300 K": [0.08, 0.51, 4.3, 32], "600 K": [1.4, 1.3, 3.9, 32], "900 K": [4.9, 4.8, 5.2, 30]}, "conductivity_over_relaxation_time_by_axis_1e18_per_ohm_m_s": {"best conducting": {"300 K": [0.14, 1.1, 8.8, 46], "600 K": [2.6, 2.0, 6.7, 43], "900 K": [9.9, 9.2, 6.3, 39]}, "second": {"300 K": [0.07, 0.22, 2.0, 28], "600 K": [1.1, 1.4, 2.5, 26], "900 K": [3.2, 3.3, 6.3, 29]}, "third": {"300 K": [0.027, 0.18, 2.0, 22], "600 K": [0.48, 0.56, 2.4, 26], "900 K": [1.7, 1.8, 3.2, 24]}}, "undoped_seebeck_coefficient_microvolt_per_K": {"300 K": -170, "600 K": -120, "900 K": -87}, "undoped_seebeck_coefficient_with_scattering_by_density_of_states_microvolt_per_K": {"300 K": -190, "600 K": -148, "900 K": -139}, "undoped_seebeck_coefficient_by_axis_microvolt_per_K": {"best conducting": {"300 K": -456, "600 K": -298, "900 K": -221}, "second": {"300 K": 297, "600 K": 201, "900 K": 164}, "third": {"300 K": -25, "600 K": 185, "900 K": 239}}, "undoped_conductivity_over_relaxation_time_1e18_per_ohm_m_s": {"300 K": 0.071, "600 K": 1.4, "900 K": 4.9}, "undoped_conductivity_over_relaxation_time_by_axis_1e18_per_ohm_m_s": {"best conducting": {"300 K": 0.12, "600 K": 2.7, "900 K": 10}, "second": {"300 K": 0.069, "600 K": 1.1, "900 K": 3.1}, "third": {"300 K": 0.021, "600 K": 0.47, "900 K": 1.7}}, "undoped_carriers_of_each_sign_per_cm3": {"300 K": 4.5e+17, "600 K": 1.1e+19, "900 K": 4.5e+19}, "fermi_level_below_the_valence_band_top_eV": {"300 K": [-0.07, -0.01, 0.07, 0.23], "600 K": [-0.1, -0.08, 0.02, 0.21], "900 K": [-0.11, -0.1, -0.03, 0.19]}, "conductivity_mass_in_electron_masses": {"300 K": [0.53, 0.55, 0.66, 0.88], "600 K": [0.72, 0.72, 0.76, 0.89], "900 K": [0.82, 0.83, 0.84, 0.93]}, "seebeck_mass_in_electron_masses": {"300 K": [0.91, 0.96, 1.3, 2.1], "600 K": [1.5, 1.5, 1.6, 2.1], "900 K": [1.8, 1.8, 1.9, 2.1]}, "highest_power_factor_over_relaxation_time_1e10_W_per_m_K2_s": {"300 K": 12, "600 K": 40, "900 K": 68}, "doping_at_that_power_factor_per_cm3": {"300 K": 4e+20, "600 K": 1e+21, "900 K": 1e+21}, "seebeck_coefficient_at_that_power_factor_microvolt_per_K": {"300 K": 91, "600 K": 113, "900 K": 150}, "with_a_coefficient_of_at_least_100_microvolt_per_K": {"highest_power_factor_over_relaxation_time_1e10_W_per_m_K2_s": {"300 K": 12}, "doping_at_that_power_factor_per_cm3": {"300 K": 3e+20}, "seebeck_coefficient_at_that_power_factor_microvolt_per_K": {"300 K": 101}}, "gap_of_these_bands_eV": 0.17}, "structure": {"cell": {"a": 6.035, "b": 3.431, "c": 6.254, "beta": 109.13}, "sites": [["Al", "1a", 0, 0, 0], ["Ta", "1e", 0.5, 0.5, 0], ["S", "2m", 0.2567, 0, 0.7553], ["S", "2n", 0.237, 0.5, 0.2262]], "relaxed_in": "r²SCAN+rVV10", "starting_structure": "a calculated one from the Alexandria database"}, "ground_state": {"method": "r²SCAN+rVV10", "program": "dft", "energy_above_hull_meV_per_atom": 47, "magnetic_order": "none"}, "notes_on_the_results": {"notes": ["The undoped crystal's own electrons and holes change the coefficient by 10 μV/K or more up to 10¹⁸ per cm³ at 300 K, up to 10²⁰ at 600 K and up to 10²⁰ at 900 K, and the second set's often at heavier doping and lower temperature too. Those values, of which some even have their sign reversed, hang on the gap, and on giving electrons and holes the same relaxation time. r²SCAN usually makes a gap too narrow. HSE06 gives these bands a gap of 0.55 eV.", "The bands have a gap of 0.17 eV, against a gap of 0.19 eV without spin–orbit coupling.", "Within 0.3 eV of their top, the valence bands have maxima at Γ (one valley), at Γ (one valley, 0.17 eV lower) and at Γ (one valley, 0.30 eV lower).", "The highest power factor is sought among the dopings of 10¹⁷ to 10²¹ per cm³ that give the coefficient the carriers' own sign, and leave the Fermi level within 0.5 eV of the gap. At 600 and 900 K it is still rising at one of those limits. At 300 K its coefficient is under 100 μV/K in size, so the carriers' own conduction of heat would leave a poor thermoelectric.", "The remaining notes are on the crystal's structure and ground state.", "In r²SCAN+rVV10, a gap as narrow as this crystal's is often half the real one, or less."]}, "run_times": {"this_property": ["r²SCAN single point, 2 runs (6 atoms): 6 s (80 k-points) and 9 s (324 k-points) on 4 vCPUs (AMD EPYC).", "r²SCAN single point with band energies (6 atoms, 180 k-points, bands at 295 k-points): 7 s on 16 vCPUs (AMD EPYC).", "r²SCAN single point with band energies (6 atoms, 180 k-points, bands at 21 k-points): 8 s on 4 vCPUs (AMD EPYC).", "r²SCAN+SOC single point with band energies, 3 runs (6 atoms, 144 k-points): from 7 s (bands at 198 k-points) to 11 s (bands at 100 k-points) on 16 vCPUs, summing to 25 s.", "BoltzTraP2, band interpolation and Boltzmann transport (6 atoms, 5 bands, 532 irreducible k-points): 6 s on 4 vCPUs (AMD EPYC).", "BoltzTraP2, band interpolation and search for valleys (6 atoms, 5 bands, 532 irreducible k-points): 5 s on 4 vCPUs (AMD EPYC).", "Together these used 11 vCPU-minutes."]}}